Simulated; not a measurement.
{"formula": "RaMgPH", "space_group": "P3m1", "property": "relaxed structure and formation energy", "method": {"name": "r²SCAN", "program": "dft", "known_error": "On compounds other than oxides and halides in our tests, it missed measured formation enthalpies by 0.06 eV per atom and volumes by 1.6% on average."}, "notes": ["A learned potential took the relaxation's first steps, and DFT finished it. No distortion of lower symmetry was looked for, except any that an order of spins or orbitals brings, so the crystal may be unstable against one.", "The values with spin–orbit coupling rest on a further run, with no atom moved. All the others leave it out.", "The hull is built from a list of measured and predicted phases of these elements, in the same method. Most of those were relaxed by a learned potential and then loosely by DFT, which in a few left the potential's cell as it was.", "The formation energy leaves out zero-point energy, which matters with so much hydrogen.", "The formation energy is relative to bcc Ra, hcp Mg, black P (measured enthalpies usually start from red P or else from white P, which lies higher) and H₂ molecules.", "Our list of phases has no other structure of this formula, so none was compared.", "Nearly all the compounds of Ra from which the hull is built are copies of like elements' compounds, so a missing competing phase is likelier than usual.", "Radium has no stable isotope, so this crystal is radioactive.", "The gap in r²SCAN is typically 20 to 30% too narrow, by our tests."], "structure": {"cell": {"a": 4.468, "c": 5.3}, "sites": [["Ra", "1a", 0, 0, 0], ["Mg", "1b", "1/3", "2/3", 0.471], ["P", "1c", "2/3", "1/3", 0.5482], ["H", "1b", "1/3", "2/3", 0.112]], "relaxed_in": "r²SCAN", "before_relaxation": {"source": "a guess, made by putting other elements into another crystal's structure, with its cell estimated from like compounds, by learned potentials and a fit to DFT's volumes", "space_group": "P3m1", "cell": {"a": 4.547, "c": 5.224}, "sites": [["Ra", "1a", 0, 0, 0], ["Mg", "1b", "1/3", "2/3", 0.4696], ["P", "1c", "2/3", "1/3", 0.5515], ["H", "1b", "1/3", "2/3", 0.1054]]}}, "values": {"formation_energy_eV_per_atom": -0.872, "energy_above_hull_meV_per_atom": 0, "cohesive_energy_eV_per_atom": 3.1, "band_gap_eV": 2.37, "gap_is_direct": false, "least_direct_gap_eV": 2.67, "density_g_per_cm3": 5.12, "volume_Å3_per_atom": 22.91, "magnetic_order": "none", "formation_energy_with_spin_orbit_eV_per_atom": -0.874, "band_gap_with_spin_orbit_eV": 2.35, "least_direct_gap_with_spin_orbit_eV": 2.6, "dimensions_of_bonding": 3, "is_polar": true, "nearest_neighbours_Å": {"Mg–H": 1.9, "Mg–P": 2.61, "Ra–H": 2.65}, "neighbours": {"Ra": "3 H at 2.65 Å and 3 P at 3.52 Å [3 more P at 3.89 Å]", "Mg": "1 H at 1.90 Å and 3 P at 2.61 Å [MgHP₃, with angles of 99 and 118°]", "P": "3 Mg at 2.61 Å and 3 Ra at 3.52 Å", "H": "1 Mg at 1.90 Å and 3 Ra at 2.65 Å"}, "shortest_distances_of_other_pairs_Å": {"Ra–Mg": 3.59}, "lowest_mixture_of_other_formulas": [{"formula": "RaMg2P2", "space_group": "I4/mmm", "share_of_atoms": 0.625, "formation_energy_eV_per_atom": -1.069, "structure_is_by_analogy": true}, {"formula": "RaH2", "space_group": "Pnma", "share_of_atoms": 0.375, "formation_energy_eV_per_atom": -0.536, "structure_is_by_analogy": true}], "energy_above_that_mixture_meV_per_atom": -3}, "notes_on_the_results": {"notes": ["Through its 3 P and 3 H, Ra shares edges with 6 Ra and 3 Mg, and corners with 6 Mg. Through its 3 P and 1 H, Mg shares edges with 3 Ra, and corners with 6 Ra and 6 Mg (Mg–P–Mg 118°).", "The relaxed crystal is itself among the listed phases, one built by analogy with a form of BaMgPH.", "No moments survive from a start with parallel spins.", "The band gap is indirect, from A to a point near k = (0.44, 0, 0.21). The least direct gap lies at a point near k = (0.42, 0, 0.21). Here k is in the reciprocal axes of the conventional cell."]}, "run_times": {"relaxation_and_ground_state": ["The learned potential PET-MAD, first guess at the structure, which DFT may not use (4 atoms): 11 s on 4 vCPUs (AMD EPYC).", "r²SCAN single point, 3 runs (4 atoms): from 4 s (100 k-points) to 16 s (5×5×5 k-mesh, spin-polarised) on 4 vCPUs (Intel Xeon), summing to 27 s.", "r²SCAN relaxation (4 atoms, 5×5×5 k-mesh, 7 steps): 21 s on 4 vCPUs (Intel Xeon).", "r²SCAN single point with band energies, 4 runs (4 atoms, 5×5×5 k-mesh): from 3 s (bands at 15 k-points) to 9 s (bands at 99 k-points) on 4 vCPUs (Intel Xeon), summing to 21 s.", "r²SCAN+SOC single point with band energies (4 atoms, 100 k-points, bands at 9 k-points): 13 s on 4 vCPUs (Intel Xeon).", "Together these used 6.2 vCPU-minutes."]}}